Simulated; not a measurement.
{"formula": "ZnAl2O4", "space_group": "Fd-3m", "property": "point defect", "of": {"defect": "Zn vacancy"}, "method": {"name": "r²SCAN supercell at one k-point, searched from several starting structures in PBEsol, corrected for its size, and set against HSE06's band edges, with the energies of the states that are stable or nearly so from a larger supercell of 182 atoms", "program": "VASP 6.6.1, with our DFT code for the band edges and the permittivity, and pydefect 0.10.1 for the correction", "known_error": "This sort of defect wasn't checked systematically, but donors' levels deeper than 0.1 eV were 0.4 eV from measured ones on average, and anion vacancies' 0.6 eV, and localised holes were up to 0.8 eV too deep; formation energies were 0.5 eV off for Schottky and Frenkel pairs, nearly all in halides, and a like calculation of neutral oxygen vacancies was 0.8 eV off; those tests had no larger supercell."}, "notes": ["At a charge of 0 or above, the vacancy's holes can bond the anions around it in many ways. So further starting structures brought those anions together, or moved one towards the empty site. The most promising new structures, if any, were also relaxed in r²SCAN, and count where it finds them clearly lower. A still lower one isn't ruled out.", "The remaining notes are on the crystal's structure and ground state.", "The gap in r²SCAN is typically 20 to 30% too narrow, by our tests."], "caution": "Some of these results are doubtful; see the notes after them.", "values": {"host_band_gap_eV": 5.99, "stable_charges": null, "transition_levels": [{"charges": "0/-1", "above_valence_band_eV": null, "below_conduction_band_eV": null}, {"charges": "-1/-2", "above_valence_band_eV": 2.43, "below_conduction_band_eV": 3.55, "kind": "hole localised at the defect"}], "formation_energy_with_fermi_level_at_valence_band_top_eV": {"+4": 3.11, "+2": 3.26, "0": null, "-1": 5.84, "-2": 8.27}, "formation_energy_with_fermi_level_in_mid_gap_eV": 2.29, "growth_for_these_energies": {"favours_the_defect": "most", "chemical_potentials_from_elements_at_0_K_eV": {"Zn": -2.63}, "in_equilibrium_with": ["O₂ gas at 1000 K and 1 bar", "solid Al₂O₃ from the Materials Project"]}, "opposite_growth": {"chemical_potentials_from_elements_at_0_K_eV": {"Zn": 0.0}, "in_equilibrium_with": ["elemental Zn"], "adds_to_formation_energy_eV": 2.63}, "unpaired_electrons": {"-1": 1, "-2": 0}, "capture_of_a_carrier": {"charge_before": -1, "captures": "electron", "zero_phonon_line_eV": 3.55, "relaxation_energy_eV": 1.24, "mean_phonon_energy_meV": 79, "huang_rhys_factor": 15.8, "classical_barrier_to_nonradiative_capture_eV": 1.07, "emission_peak_if_radiative_eV": 2.31, "emission_width_at_300_K_eV": 0.77}}, "structure": {"origin_choice": 2, "cell": {"a": 8.079}, "sites": [["Zn", "8a", 0.125, 0.125, 0.125], ["Al", "16d", 0.5, 0.5, 0.5], ["O", "32e", 0.2641, 0.2641, 0.2641]], "relaxed_in": "r²SCAN", "starting_structure": "a measured one from the Crystallography Open Database"}, "ground_state": {"method": "r²SCAN", "program": "our DFT code", "energy_above_hull_meV_per_atom": 0, "magnetic_order": "none"}, "notes_on_the_results": {"notes": ["Charges from +4 to −2 were calculated, in a supercell of 84 atoms whose images lie 9.9 Å apart. There, at one mean-value k-point, away from Γ, VASP relaxed 41 defect structures with PBEsol, and then, with r²SCAN, the best at each charge that the defect held. A relaxation stops, often at its first step in the second functional, once it is predicted to gain under 4 meV more in the first or 8 meV in the second, and that gain is counted. One that runs out of steps may have up to 50 meV left. The size correction (after Kumagai and Oba) uses a static permittivity of 8.6.", "Aligned by the mean electrostatic potential, HSE06's valence-band top lies 0.95 eV below r²SCAN's, and its conduction-band bottom 0.25 eV above r²SCAN's, whose gap is 4.79 eV with the supercell's settings. Unless it is said below, a deep level stays put while those edges move, so its depth changes by that edge's shift.", "With r²SCAN, VASP also relaxed the states that are stable or nearly so in a larger supercell, of 182 atoms whose images lie 12.8 Å apart, and corrected them likewise. That changed their energies by +0.01 eV at +4, +0.05 eV at +2, +0.06 eV at +1, +0.05 eV at −1 with the hole trapped and 0.00 eV at −2. The results include those changes, while the structures, the relaxation that follows a capture and any other state's energy are the first cell's. Counting from the valence-band top, the first cell alone gave (+4/+2) unsettled at 0.05 eV; (+2/−1) unsettled at 0.86 eV; (−1/−2) at 2.48 eV.", "The level (0/−1) isn't given: a further hole may well be held like the one before it, but this method can't show how deeply. At the level (−1/−2) the hole is localised on a single O (one with 3 Al neighbours). Its energy is taken from the orbital that it empties, in the distorted cell with that orbital filled, since r²SCAN would spread it out, and moves with the valence-band top from r²SCAN to HSE06.", "At a charge of −2, its 4 nearest O (at first 1.95 Å away) move about 0.05 Å outwards. At a charge of +2, with two unpaired electrons and 81% of the atoms' spin on three O, one O atom nearby moves 2.0 Å, into the empty site, and then has 1 O at 1.39 Å. At a charge of +4, one O atom nearby moves 1.7 Å, into the empty site, and then has 2 O at 1.34 to 1.49 Å, while one other O atom moves 1.7 Å towards the site, and 4 atoms have between them formed 3 O–O bonds of 1.34 to 1.49 Å. At a charge of −1 the defect has the localised hole. 76% of its orbital is on one O. The O's 3 bonds to Al, of 1.83 Å, lengthen by 0.10 Å.", "At a charge of −1 the defect can capture an electron from the conduction-band bottom, which frees 3.55 eV. The atoms then move, by 1.3 amu^½ Å in mass-weighted distance, and give 1.24 eV to phonons, so the emission peaks at 2.31 eV. Of that relaxation, 0.42 eV is the correction for the cell's size, mostly for the ions' polarisation beyond it. The motion and its forces are only those within the cell. By the forces that set off that motion, the phonons' mean energy is 79 meV, and so the Huang–Rhys factor is 16. That makes the band 0.74 eV wide at half its height in the cold, and 0.77 eV at 300 K. The two states' parabolas cross 1.1 eV up, which is the classical barrier to capture without light. Any error in HSE06's gap passes into these energies. Stiff modes rule the phonons' mean energy, so the Huang–Rhys factor is a lower bound. In our tests in GaN, this method's emission peaks were 0.15 to 0.9 eV too low.", "These further numbers aren't settled. States at a charge of +3 and 0 aren't counted, since this method can't put a further, loosely held hole on the same footing as the trapped first one. If they are counted, then by r²SCAN's own states, at +4, +3, +2, +1, 0, −1 and −2, without the trapped one, (+4/+3) lies 0.19 eV inside the valence band, (+3/+2) lies 0.34 eV above the valence-band top, the metastable (0/−1) lies 0.58 eV above the valence-band top and (+2/−2) lies 1.25 eV above the valence-band top. A carrier in a wide orbital is counted from its band edge there, and moves with it from r²SCAN to HSE06. The energy of so spread a hole depends on the cell. At its one k-point, the perfect crystal's highest filled level lies 0.02 eV below the valence-band top.", "Whether the perfect crystal traps a hole as deeply isn't known. Whether a charge more positive than 0 is stable isn't known, since that turns on an energy that this method can't give.", "These numbers aren't settled, and are only for information. The charges that came out stable are +4, +2, −1 and −2. With the Fermi level at the valence-band top, the formation energy came out at 4.78 eV at a charge of +1 and 5.59 eV or less at 0. A bound isn't a run's energy, but that of the next charge with a weakly bound carrier added. Counted from the valence-band top, the runs put the level (+4/+2) at 0.07 eV and the level (+2/−1) at 0.86 eV.", "O₂ is taken as no richer than at 1000 K and 1 bar, and all else is at 0 K. With the Fermi level less than 1.85 eV below the conduction-band bottom its energy is below zero, so it would form until it had pushed the Fermi level back.", "The size correction reaches 2.8 eV in the first supercell, so the energy at a charge of +4 is less sure. Each charge's spin was chosen at a k-point that splits degenerate levels, and in PBEsol unless another came close there, so a higher one may be the true one. Only the nearest neighbours are listed, so longer bonds may be left out. HSE06 often makes so wide a gap too narrow, by a few tenths of an eV or, in the widest, by over 2 eV, so levels may lie further from one edge or both than is given, and one just inside the true gap may be missed. The edges' error also passes into the formation energies of charged states, and of those with a shallow or localised carrier."]}, "run_times": {"this_property": ["Our DFT code, r²SCAN single point (14 atoms, 4×4×4 k-mesh): 7 s on 4 vCPUs (Intel Xeon Platinum 8488C).", "Our DFT code, HSE06 single point (14 atoms, 4×4×4 k-mesh): 12 s on 16 vCPUs (AMD EPYC).", "Our DFT code, r²SCAN single point with band energies (14 atoms, 5×5×5 k-mesh, bands at 4 k-points): 7 s on 4 vCPUs (AMD EPYC).", "Our DFT code, r²SCAN DFPT Γ-point phonons, permittivity and Born charges with their ground state (14 atoms, 4×4×4 k-mesh, further k-points of its own for the field's response): 27 s on 4 vCPUs (Intel Xeon 6975P-C).", "pydefect, finite-size charge corrections, 53 runs: 2 to 4 s each on 4 vCPUs, summing to 2.0 min.", "Its runs, timed or not, include those on the perfect crystal, and any on an element, but not those behind its hull of competing phases."]}}